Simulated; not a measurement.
{"formula": "Na3LiU2Te6", "space_group": "C2/m", "property": "refractive index and optical absorption", "method": {"name": "r²SCAN+rVV10 by independent particles, moved to HSE06's gap, without excitons, local fields, phonons or spin–orbit coupling", "program": "dft", "known_error": "We have no test on magnets, and in our tests on 54 other crystals with direct gaps over 1.2 eV, it missed the refractive index measured below the gap by 3% on average."}, "notes": ["Spin–orbit coupling, which is left out, splits a partly filled f shell, and may change the gap and this spectrum markedly.", "The onsets share the error of HSE06's gap. We have no test on such magnets, and in our tests on four magnetic dioxides of actinides HSE06 missed the measured gap by 0.3 eV on average.", "The remaining notes are on the crystal's structure and ground state.", "A partly filled 5f shell has several states in r²SCAN, and a calculation can end in one that is up to 0.1 eV per atom above the lowest, with another gap and another ranking of the magnetic orders.", "The ground state's moments on uranium are the spins alone, without the orbital moments that spin–orbit coupling brings. The real moments on uranium, and their order, may be quite different, or they may vanish.", "r²SCAN+rVV10 can choose the wrong magnetic order, or give one to a crystal that really has none."], "caution": "Some of these results are doubtful; see the notes after them.", "structure": {"cell": {"a": 7.616, "b": 13.259, "c": 7.798, "beta": 109.08}, "sites": [["Na", "2a", 0, 0, 0], ["Na", "4g", 0, 0.3342, 0], ["Li", "2d", 0, 0.5, 0.5], ["U", "4h", 0, 0.1668, 0.5], ["Te", "4i", 0.2399, 0, 0.7363], ["Te", "8j", 0.2468, 0.3314, 0.7325]], "relaxed_in": "r²SCAN+rVV10", "starting_structure": "a calculated one from the Alexandria database"}, "values": {"refractive_index_at_long_wavelengths": 2.85, "electronic_permittivity": 8.25, "refractive_index_at_589_nm": 1.74, "refractive_index_at_589_nm_by_polarisation": {"along a": 0.12, "along b": 2.42, "perpendicular to the ab plane": 2.69}, "birefringence_at_long_wavelengths": 0.826, "birefringence_at_589_nm": 2.571, "abbe_number": null, "onset_of_direct_absorption_at_1_per_μm_eV": 1.57, "onset_above_band_gap_eV": 0.0, "onset_of_direct_absorption_at_10_per_μm_eV": 1.58, "direct_absorption_at_589_nm_per_μm": 14, "efficiency_of_an_ideal_solar_cell_0.5_μm_thick_by_direct_absorption_percent": 29.6}, "ground_state": {"method": "r²SCAN+rVV10", "program": "dft", "energy_above_hull_meV_per_atom": 11, "magnetic_order": "antiferromagnetic", "kind_of_order_is_decided_in_this_method": false}, "notes_on_the_results": {"notes": ["Every transition is moved up by 1.20 eV, which makes the least direct gap 1.57 eV, as in HSE06. That is also its band gap, to within 0.02 eV.", "The transition across r²SCAN+rVV10's least direct gap is weak: its Kane energy 2|p|²/m is 0.04 eV, as a mean over polarisations. The first transition at that point whose mean Kane energy is 1 eV or more lies 2.94 eV higher. But absorption is strong just above that gap, so the transition across the least direct gap doesn't describe the edge.", "The polarisations' onsets lie close together: their spread, from where one reaches 1 per μm to where all do, is 0.07 eV.", "Up to 9 eV, the mean ε₂, smoothed by 0.1 eV, has peaks of 14 at 1.7 eV, 7.7 at 4.7 eV and 9.0 at 7.4 eV.", "Light of 589 nm lies above the direct gap, so the index there is the real part of a complex one, which we haven't tested and which can change fast with the wavelength. The mean index rises by 0.8786 from 656 to 486 nm, for an Abbe number of 0.8, which doesn't count, since the crystal absorbs at or near those wavelengths.", "The mean indices, the absorption, its onsets and the efficiency are from n and k averaged over the three principal polarisations, whose permittivities are the eigenvalues of the complex tensor. The electronic permittivity is the mean of those eigenvalues in the static limit, and so needn't be the mean index squared. At 589 nm the three polarisations have indices of 0.12, 2.42 and 2.69, and coefficients 4πk/λ of 21, 21 and 0.44 per μm. Where the polarisations differ much, a real film or powder can be far from their mean, depending on its grains' size and orientation. For the first polarisation, ε₁ is negative, and a flat face would reflect 79% of the light, so the coefficient says how fast light dies away inside the crystal, and not how much of a beam is absorbed. Strong transitions at lower photon energies push at least one polarisation's ε₁ near or below zero there. Local fields and those transitions' lifetimes would move and weaken that resonance, so the values at this wavelength are only rough.", "Sunlight (AM1.5G) offers 26.8 mA/cm² above the band gap of 1.56 eV, of which a film 500 nm thick on a mirror, with no reflection at its front, absorbs 25.4. With only the radiative loss of a perfect absorber with that gap, a film's efficiency would be 29.6%. That is as uncertain as the absorption near the edge.", "The shift exceeds the gap that it corrects, so the strength of the absorption near the edge is uncertain. Where that absorption is strong, the index is uncertain too, even at long wavelengths. In a magnet one shift for all transitions is crude, and those within an ion's own shell, which colour many such crystals, are missing. With uranium, spin–orbit coupling could lower the edge by anything from almost nothing to about 1.2 eV, and no value from this spectrum is corrected for that. If p, d or f levels of uranium and Te form a band edge, spin–orbit coupling mixes them, which can brighten a weak or forbidden transition, though not one that parity forbids. r²SCAN+rVV10 misplaces the f levels of uranium, so the transitions from or to them are unreliable.", "The remaining notes are on the crystal's structure and ground state.", "The ground state's band edges weren't searched for again with spin–orbit coupling, so its gap with that may be too wide.", "In r²SCAN+rVV10, a gap as narrow as this crystal's is often half the real one, or less."]}, "run_times": {"this_property": ["HSE06 single point with band energies (24 atoms, 12 k-points, bands at 7 k-points, spin-polarised): 50 min on 32 vCPUs (Intel Xeon).", "PBEsol+U single point, 8 runs (24 atoms, 4 k-points, spin-polarised): 54 s to 8.0 min each on 4 vCPUs (Intel Xeon), summing to 37 min.", "PBEsol+U search for the lowest filling of the orbitals (24 atoms, 4 k-points, spin-polarised, light settings): 82 s on 4 vCPUs (Intel Xeon).", "HSE06 single point with band energies, with its SCF unconverged, 2 runs (24 atoms, 12 k-points, bands at 7 k-points, spin-polarised): 9.1 to 11 min each on 32 vCPUs (Intel Xeon).", "r²SCAN+rVV10 single point with independent-particle optics, 2 runs (24 atoms, 60 k-points, spin-polarised): 3.0 min (1 k-point for the optics, 80 empty bands) and 90 min (177 empty bands, k·p interpolation between the k-points) on 16 vCPUs (Intel Xeon).", "Together these used 65 vCPU-hours."]}}